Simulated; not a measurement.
{"formula": "Sr2MoO5", "space_group": "C2/m", "property": "electronic permittivity and Born charges", "method": {"name": "HSE06 perturbation theory, with the ions held, on the structure from r²SCAN", "program": "dft", "known_error": "In our tests of HSE06 on 19 crystals without moments, the electronic permittivity was typically 2% from the measured one, and at worst 35% too low."}, "notes": ["The indices and the reflectance, at normal incidence, hold well below the gap and above the vibrations, and the polarisability is by Clausius and Mossotti's relation. A single permittivity is a mean over directions, and the single index and the reflectance follow from the mean electronic permittivity. The principal indices are listed lowest first, and the birefringence is their spread.", "Tensors have x along a and y in the plane of a and b, and a Born tensor is that of the atom at its site's listed position, with a row for each direction of the field. An element's sites are numbered in the structure's order.", "The structure's stability wasn't tested in HSE06.", "The remaining notes are on the crystal's structure and ground state.", "The gap in r²SCAN is typically 20 to 30% too narrow, by our tests."], "values": {"electronic_permittivity": 3.06, "refractive_index": 1.75, "principal_refractive_indices": [1.726, 1.757, 1.768], "birefringence": 0.043, "reflectance_below_the_gap": 0.074, "electronic_polarisability_Å3_per_formula_unit": 13.4, "electronic_permittivity_tensor": [[2.98, 0, -0.03], [0, 3.09, 0], [-0.03, 0, 3.12]], "born_charges_e": [{"site": "Sr1", "mean": 2.56, "tensor": [[2.59, 0, 0.01], [0, 2.82, 0], [-0.43, 0, 2.27]]}, {"site": "Sr2", "mean": 2.5, "tensor": [[2.38, 0, 0.18], [0, 2.49, 0], [0.2, 0, 2.65]]}, {"site": "Mo", "mean": 3.87, "tensor": [[3.71, 0, -0.28], [0, 3.78, 0], [0.08, 0, 4.12]]}, {"site": "O1", "mean": -2.34, "tensor": [[-2.04, 0, -0.11], [0, -2.67, 0], [0.07, 0, -2.31]]}, {"site": "O2", "mean": -1.53, "tensor": [[-2.91, 0, 0.03], [0, -0.89, 0], [0.13, 0, -0.8]]}, {"site": "O3", "mean": -1.56, "tensor": [[-1.19, 0, -0.63], [0, -0.77, 0], [-0.75, 0, -2.73]]}, {"site": "O4", "mean": -1.75, "tensor": [[-1.27, -0.37, 0.41], [-0.42, -2.38, 1.01], [0.35, 0.99, -1.6]]}]}, "structure": {"cell": {"a": 12.804, "b": 6.068, "c": 7.464, "beta": 108.53}, "sites": [["Sr", "4i", 0.015, 0, 0.7727], ["Sr", "4i", 0.3548, 0, 0.9029], ["Mo", "4i", 0.3154, 0, 0.3677], ["O", "4g", 0, 0.2458, 0], ["O", "4i", 0.1859, 0, 0.4019], ["O", "4i", 0.4146, 0, 0.5932], ["O", "8j", 0.1757, 0.2664, 0.7727]], "relaxed_in": "r²SCAN", "starting_structure": "a calculated one from the Open Quantum Materials Database"}, "ground_state": {"method": "r²SCAN", "program": "dft", "energy_above_hull_meV_per_atom": 93, "magnetic_order": "none"}, "run_times": {"this_property": ["HSE06 single point (16 atoms, 3×3×3 k-mesh): 13 s on 16 vCPUs (AMD EPYC).", "HSE06 DFPT permittivity and Born charges with their ground state (16 atoms, 3×3×3 k-mesh, further k-points of its own for the field's response): 50 s on 32 vCPUs (AMD EPYC).", "Together these used 30 vCPU-minutes."]}}